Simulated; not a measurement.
{"material": "amorphous SiO₂/largely crystalline HfO₂ with an oxide layer of 75% V and 25% Ti", "family": "dipole layers between amorphous silica and largely crystalline hafnia", "design": {"dopant": "V", "codopant": "Ti", "share": 25}, "added_cations_1e14_per_cm2": {"Ti": 1.81, "V": 5.44}, "method": "Learned potentials made this structure. NEP89 quenched the two films, and PET-MAD relaxed them, and then, with every mass set to 25 u, melted the middle of the stack at 5000 K, held it at 3200 K for 4.5 ps, cooled it to 1400 K in 9 ps and then to 100 K, and relaxed it. r²SCAN at 500 eV (PAW, Γ point, dipole correction) then relaxed it for up to 12 steps, towards 0.12 eV/Å. Atoms tagged 0 stayed where the potentials put them, and those tagged 2 moved as one body. The undoped stacks' and crystalline oxides' values were calculated beforehand in the DFT code, with the same PAW files. A threshold shift is the vacuum step of a blank, which is the same stack with a layer of HfO₂, less this stack's.", "check_against_measurements": "This method missed its check: for six elements, differences between mean shifts were 0.32 V off, where 0.25 was allowed and predicting no change gives 0.44. That supports a large change's direction, and not its size. The other quantities are unchecked. Measured with Ti alone, in other stacks: about +0.25 V for 1 nm of its oxide (Maeng et al., Applied Physics Letters 96, 082905, 2010). No measured shift was compared for V.", "limits": "There is no silicon channel, gate metal or fixed charge, and the layer was put at the interface by hand. The potentials have no explicit long-range electrostatics. PET-MAD's energies favour large dipoles more than r²SCAN's do, so it probably exaggerates differences between layers. The slab's free faces can set its gap. The melt's height is fixed by an assumed volume for each oxide, which the added thickness mostly repeats.", "note": "This is one small glass. Its step scatters from glass to glass by 0.6 to 1.2 V, depending on the layer, so only the mean of many is a prediction. A state's shares are as the DFT code divides it among the atoms, and another division would give other shares.", "zero_of_the_shifts": "The blank only adds HfO₂ to HfO₂, which should shift nothing, yet its vacuum step lies 0.26 ± 0.05 V from that of the stack with no layer, for an unknown cause. So the zero of these shifts is unsure by about that much, and those from the blank were mostly more negative than the measured ones. This layer's mean shift is negative from the blank and positive from the stack with no layer, so the calculation doesn't show which way it moves a threshold.", "threshold_shift_of_all_cells_V": {"mean": -0.222, "standard_error": 0.061, "cells": 125, "mean_from_the_stack_with_no_layer": 0.061}, "r2SCAN": {"vacuum_step_hafnia_less_silica_eV": -1.813, "slab_gap_eV": 2.449, "highest_filled_state_shares": {"O": 0.95, "Si": 0.0, "Hf": 0.05, "V": 0.0, "Ti": 0.0}, "lowest_empty_state_shares": {"O": 0.21, "Si": 0.01, "Hf": 0.0, "V": 0.77, "Ti": 0.01}, "threshold_shift_V": -0.012, "largest_force_left_eV_per_angstrom": 0.673, "dopants": {"Ti": {"effective_coordination_number": 4.15, "oxygen_bond_angstrom": 1.874, "share_of_its_oxygens_on_Si": 0.56, "share_of_its_oxygens_on_Hf": 0.33}, "V": {"effective_coordination_number": 3.66, "oxygen_bond_angstrom": 1.711, "share_of_its_oxygens_on_Si": 0.3, "share_of_its_oxygens_on_Hf": 0.39}}, "Si_O_Si_bridges": 42, "oxygens_on_one_Si": 12, "O_O_bonds": 0}, "structure_from_the_learned_potentials": {"cell_angstrom": [10.5, 10.5, 30.0], "elements": "O Si O O O O O O Si Si O O O Si O O O Si O O Si O O O Si Si O Si Si Si Si O O O O O O Si Si O Si O Si O O O O O Si Si O O O Si O O O Si O O Si O Si O O Si Si O O O O O Hf O O O Hf O O O O O O O O O Hf O Hf O O O O O O O Hf O O O O O Hf O Hf O O O Hf O Hf Hf Hf O O O Hf O Hf Hf O O O Hf Hf O Hf O Hf O O Hf O O O Hf O Hf Hf Hf O Hf O O O O V O O O V O O V O V V Ti O O O O O V O O O Ti O O O", "tags": "110000110001111101010001101100011000100010010101110001001001010101101000212111222211222212122122111221111212222212121111211221222122111112122111111111111111111111111111111", "positions_angstrom": [[2.709, 3.886, 10.727], [0.838, 1.077, 9.455], [7.84, 9.416, 5.834], [8.157, 5.403, 7.624], [1.144, 0.239, 6.081], [3.814, 4.537, 5.822], [6.741, 8.885, 10.689], [6.662, 0.868, 9.91], [5.002, 1.686, 6.356], [2.759, 5.348, 6.784], [5.724, 2.92, 5.611], [4.662, 1.322, 12.806], [4.386, 9.858, 9.942], [1.344, 9.886, 13.829], [0.398, 4.436, 11.881], [7.281, 7.302, 12.846], [7.448, 3.324, 9.132], [9.638, 5.353, 11.515], [1.737, 1.59, 8.203], [7.794, 4.238, 16.679], [8.158, 5.497, 5.996], [0.932, 2.723, 5.883], [3.029, 6.828, 6.203], [9.253, 5.105, 9.955], [0.344, 8.22, 11.568], [9.995, 9.21, 8.887], [9.873, 8.652, 10.358], [1.34, 3.275, 11.339], [6.322, 9.556, 6.4], [4.019, 7.942, 6.818], [8.679, 4.283, 8.674], [4.926, 5.476, 10.256], [10.174, 6.818, 11.98], [1.177, 5.092, 6.683], [6.14, 9.698, 8.018], [0.122, 8.522, 5.838], [6.518, 1.856, 17.098], [4.744, 5.787, 8.68], [5.435, 4.437, 6.065], [9.903, 0.354, 8.936], [6.331, 8.482, 12.231], [5.652, 0.36, 5.74], [0.051, 3.935, 6.461], [4.54, 4.057, 12.547], [9.838, 3.474, 7.856], [5.104, 2.905, 10.251], [8.956, 8.503, 7.874], [1.921, 8.093, 11.13], [1.538, 2.344, 14.22], [6.206, 2.28, 9.265], [4.578, 7.365, 8.255], [5.369, 8.294, 5.986], [9.338, 4.465, 5.507], [7.883, 5.985, 13.678], [8.583, 6.984, 5.596], [2.973, 9.179, 6.728], [0.471, 2.412, 10.29], [1.333, 9.26, 6.685], [5.412, 1.902, 7.902], [1.68, 2.345, 12.609], [9.041, 8.372, 6.252], [1.806, 0.166, 10.432], [1.845, 1.586, 6.583], [8.347, 5.024, 12.434], [5.596, 4.886, 7.627], [4.299, 4.101, 10.938], [5.987, 9.911, 9.631], [3.397, 1.702, 6.174], [0.278, 9.387, 12.716], [3.217, 5.222, 8.367], [0.969, 8.95, 8.241], [6.674, 5.241, 5.366], [6.419, 7.755, 24.207], [8.994, 0.695, 18.798], [10.375, 6.016, 24.581], [6.372, 9.619, 13.434], [5.164, 7.728, 20.442], [9.395, 2.461, 20.978], [2.317, 9.513, 24.628], [5.122, 9.504, 24.577], [2.635, 4.257, 22.804], [10.416, 4.268, 22.617], [9.15, 9.507, 20.857], [6.421, 6.042, 20.913], [2.317, 6.007, 24.622], [7.891, 0.758, 22.816], [6.417, 0.756, 24.204], [7.563, 9.509, 24.634], [10.396, 4.269, 20.522], [10.422, 0.759, 22.62], [1.138, 8.043, 18.605], [10.367, 2.52, 24.571], [2.641, 0.758, 22.812], [3.612, 7.69, 19.083], [5.172, 7.749, 22.619], [7.894, 7.762, 22.823], [2.614, 9.524, 19.314], [1.891, 2.419, 17.497], [6.452, 9.478, 20.577], [5.165, 4.254, 22.611], [2.311, 2.512, 24.623], [3.949, 9.504, 20.922], [5.223, 0.755, 20.434], [6.768, 1.765, 19.848], [10.307, 0.641, 20.521], [10.424, 7.774, 22.628], [3.086, 2.606, 14.694], [7.888, 4.264, 22.811], [3.755, 6.006, 23.094], [7.558, 2.509, 24.622], [9.006, 6.012, 23.107], [1.168, 4.261, 24.2], [2.219, 6.117, 18.412], [5.17, 0.751, 22.616], [6.523, 7.557, 18.855], [5.12, 6.0, 24.573], [7.734, 9.269, 19.063], [3.418, 1.062, 19.28], [0.027, 7.75, 20.41], [7.726, 5.968, 19.461], [5.116, 2.507, 24.57], [9.196, 6.026, 21.004], [1.204, 9.425, 20.786], [1.173, 7.762, 24.21], [1.168, 0.761, 24.205], [3.935, 6.008, 20.986], [3.757, 9.508, 23.099], [7.563, 6.005, 24.632], [9.001, 2.513, 23.097], [0.999, 0.49, 18.903], [10.373, 9.52, 24.591], [3.752, 2.508, 23.093], [1.332, 2.867, 20.111], [6.54, 5.482, 14.48], [0.699, 5.188, 17.399], [9.906, 4.412, 16.132], [2.632, 9.684, 17.167], [6.413, 4.256, 24.199], [7.83, 2.732, 18.425], [9.01, 9.512, 23.111], [2.642, 7.76, 22.816], [5.026, 4.409, 20.484], [4.285, 2.589, 21.003], [9.556, 2.488, 17.045], [9.002, 7.668, 19.052], [9.069, 5.821, 14.811], [4.527, 2.667, 13.658], [3.388, 4.267, 18.939], [4.666, 8.499, 12.189], [2.333, 7.088, 16.638], [5.99, 0.236, 16.912], [9.054, 4.351, 19.047], [5.953, 2.834, 14.64], [6.315, 4.25, 15.69], [4.969, 0.12, 15.474], [4.671, 9.524, 14.019], [1.509, 8.583, 16.661], [10.433, 0.851, 17.458], [5.051, 4.647, 16.549], [10.415, 9.73, 16.782], [6.497, 4.296, 19.071], [7.38, 9.773, 17.041], [1.385, 8.71, 14.922], [2.605, 2.621, 18.936], [2.857, 9.945, 13.154], [4.488, 8.179, 14.794], [1.033, 0.812, 14.568], [3.084, 9.509, 11.178], [0.523, 3.414, 14.842], [5.287, 10.305, 18.398], [1.104, 5.942, 20.139]]}, "structure_after_r2SCAN": {"cell_angstrom": [10.5, 10.5, 30.0], "elements": "O Si O O O O O O Si Si O O O Si O O O Si O O Si O O O Si Si O Si Si Si Si O O O O O O Si Si O Si O Si O O O O O Si Si O O O Si O O O Si O O Si O Si O O Si Si O O O O O Hf O O O Hf O O O O O O O O O Hf O Hf O O O O O O O Hf O O O O O Hf O Hf O O O Hf O Hf Hf Hf O O O Hf O Hf Hf O O O Hf Hf O Hf O Hf O O Hf O O O Hf O Hf Hf Hf O Hf O O O O V O O O V O O V O V V Ti O O O O O V O O O Ti O O O", "tags": "110000110001111101010001101100011000100010010101110001001001010101101000212111222211222212122122111221111212222212121111211221222122111112122111111111111111111111111111111", "positions_angstrom": [[2.627, 3.879, 10.652], [0.816, 1.096, 9.442], [7.84, 9.416, 5.834], [8.157, 5.403, 7.624], [1.144, 0.239, 6.081], [3.814, 4.537, 5.822], [6.689, 8.934, 10.697], [6.628, 0.891, 9.921], [5.002, 1.686, 6.356], [2.759, 5.348, 6.784], [5.724, 2.92, 5.611], [4.45, 1.323, 12.772], [4.348, 9.876, 9.907], [1.209, 9.915, 13.684], [0.313, 4.435, 11.889], [7.24, 7.374, 12.814], [7.448, 3.324, 9.132], [9.574, 5.365, 11.507], [1.737, 1.59, 8.203], [7.29, 4.27, 16.616], [8.158, 5.497, 5.996], [0.932, 2.723, 5.883], [3.029, 6.828, 6.203], [9.249, 5.124, 9.936], [0.284, 8.189, 11.518], [9.995, 9.21, 8.887], [9.811, 8.569, 10.305], [1.276, 3.299, 11.33], [6.322, 9.556, 6.4], [4.019, 7.942, 6.818], [8.679, 4.283, 8.674], [4.88, 5.481, 10.264], [10.118, 6.816, 12.009], [1.177, 5.092, 6.683], [6.14, 9.698, 8.018], [0.122, 8.522, 5.838], [5.888, 2.008, 17.038], [4.744, 5.787, 8.68], [5.435, 4.437, 6.065], [9.903, 0.354, 8.936], [6.258, 8.533, 12.223], [5.652, 0.36, 5.74], [0.051, 3.935, 6.461], [4.338, 4.055, 12.537], [9.838, 3.474, 7.856], [5.072, 2.931, 10.245], [8.956, 8.503, 7.874], [1.858, 8.061, 11.084], [1.334, 2.362, 14.239], [6.184, 2.303, 9.268], [4.578, 7.365, 8.255], [5.369, 8.294, 5.986], [9.338, 4.465, 5.507], [7.713, 5.991, 13.597], [8.583, 6.984, 5.596], [2.973, 9.179, 6.728], [0.42, 2.405, 10.296], [1.333, 9.26, 6.685], [5.412, 1.902, 7.902], [1.63, 2.425, 12.633], [9.041, 8.372, 6.252], [1.762, 0.166, 10.415], [1.845, 1.586, 6.583], [8.232, 5.056, 12.356], [5.596, 4.886, 7.627], [4.213, 4.106, 10.911], [5.952, 9.942, 9.616], [3.397, 1.702, 6.174], [0.161, 9.441, 12.556], [3.217, 5.222, 8.367], [0.969, 8.95, 8.241], [6.674, 5.241, 5.366], [5.4, 7.856, 24.077], [7.905, 0.822, 18.86], [9.357, 6.117, 24.451], [6.218, 9.635, 13.453], [4.215, 7.815, 20.35], [8.362, 2.597, 20.811], [1.299, 9.613, 24.498], [4.104, 9.605, 24.447], [1.617, 4.358, 22.674], [9.398, 4.369, 22.487], [8.173, 9.614, 20.762], [5.476, 6.126, 20.787], [1.299, 6.108, 24.492], [6.873, 0.859, 22.686], [5.399, 0.856, 24.074], [6.545, 9.61, 24.504], [9.531, 4.37, 20.404], [9.404, 0.86, 22.49], [0.243, 8.072, 18.641], [9.349, 2.621, 24.441], [1.623, 0.858, 22.683], [2.733, 7.799, 18.966], [4.154, 7.85, 22.489], [6.876, 7.863, 22.693], [1.61, 9.575, 19.192], [1.287, 2.544, 17.463], [5.473, 9.601, 20.593], [4.146, 4.355, 22.481], [1.293, 2.612, 24.493], [2.962, 9.58, 20.801], [4.248, 0.836, 20.352], [5.664, 2.104, 19.894], [9.388, 0.8, 20.359], [9.406, 7.874, 22.498], [2.87, 2.614, 14.764], [6.87, 4.364, 22.681], [2.737, 6.107, 22.964], [6.54, 2.61, 24.492], [7.988, 6.113, 22.977], [0.149, 4.362, 24.071], [1.353, 6.209, 18.468], [4.152, 0.852, 22.486], [5.596, 7.707, 18.805], [4.102, 6.101, 24.443], [6.772, 9.402, 19.096], [2.539, 1.02, 19.13], [-0.935, 7.875, 20.322], [6.811, 6.11, 19.348], [4.098, 2.608, 24.44], [8.235, 6.13, 20.888], [0.21, 9.621, 20.69], [0.155, 7.863, 24.081], [0.15, 0.862, 24.075], [2.99, 6.071, 20.844], [2.739, 9.609, 22.969], [6.545, 6.106, 24.502], [7.983, 2.613, 22.967], [-0.143, 0.464, 18.601], [9.355, 9.621, 24.462], [2.734, 2.609, 22.963], [0.325, 2.789, 19.981], [6.29, 5.517, 14.248], [-0.045, 4.999, 17.572], [9.436, 4.249, 16.092], [1.84, 9.665, 17.11], [5.395, 4.357, 24.069], [6.969, 2.878, 18.572], [7.992, 9.613, 22.981], [1.624, 7.861, 22.686], [4.125, 4.465, 20.354], [3.175, 2.674, 20.851], [8.867, 2.306, 16.875], [8.076, 7.811, 18.944], [8.8, 5.745, 14.797], [4.263, 2.656, 13.63], [2.547, 4.357, 18.907], [4.592, 8.49, 12.167], [1.302, 7.011, 16.618], [5.526, 0.396, 16.79], [8.18, 4.489, 18.976], [5.717, 2.844, 14.557], [5.94, 4.354, 15.504], [4.586, 0.201, 15.357], [4.48, 9.49, 13.936], [0.76, 8.617, 16.398], [9.087, 0.566, 17.291], [4.602, 4.803, 16.222], [9.695, 9.524, 16.425], [5.613, 4.454, 18.908], [7.005, 10.014, 16.927], [1.187, 8.693, 14.721], [1.787, 2.672, 18.949], [2.74, 9.914, 13.056], [4.293, 8.2, 14.798], [0.873, 0.798, 14.435], [3.016, 9.491, 11.102], [0.227, 3.338, 14.861], [4.851, 10.444, 18.3], [0.192, 6.038, 20.173]]}, "run_times": ["melt and quench of 2 cells with the learned potential PET-MAD, 64 runs (171 atoms): 2,806 to 5,474 s each on 4 vCPUs (AMD EPYC, Intel Xeon).", "r²SCAN relaxation, 127 runs (171 atoms): 115 to 875 s each on 16 vCPUs (AMD EPYC, Intel Xeon).", "HSE06 single point, 4 runs (171 atoms): 516 to 1,240 s each on 16 vCPUs (AMD EPYC, Intel Xeon)."]}